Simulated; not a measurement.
{"formula": "TbCo2In", "space_group": "Pmma", "property": "surface energy and work function", "of": {"face": "(0 0 1)", "termination": "In, with Tb at 0.44 Å beneath it as cut"}, "method": {"name": "r²SCAN on a slab", "program": "our DFT code", "known_error": "In our r²SCAN tests on four faces of Fe and Ni, work functions were 0.25 to 1.0 eV too low, and Fe's mean surface energy matched measurement; other magnets' are untested."}, "notes": ["The slab was started in the crystal's magnetic order, and no other was tried at the face.", "The surface stress is rough: in our test on one face of a metal, it went from 0.8 to 1.9 N/m with the mesh and the thickness.", "The moments are sizes, for each element's outermost atoms, however deep those lie. Each is within a sphere whose radius is about 0.4 of its atom's shortest bond, so a change in that bond at the face changes the value by that alone.", "The cut breaks 20.1 Tb–In (3.29 Å) and 10.0 In–In (3.31 Å) bonds per nm², for the two new faces together.", "The slab is bare and stoichiometric. A learned potential (PET-OMat) chose its cut and starting positions, from which r²SCAN relaxed it. A reconstruction may have been missed, and no other thickness was tried.", "The remaining notes are on the crystal's structure and ground state.", "Tb is calculated as trivalent, with its 4f electrons held in the core, so their moment and levels are left out. Its PAW file is pslibrary's, regenerated with an added f projector that was set by agreement with VASP.", "r²SCAN puts the magnetic metals Cr, Fe and Co too low in energy beside many of their compounds, so one that has been made can seem unstable, most of all where that element is among its competing phases.", "r²SCAN can give a metal moments that are too large, or that the real one lacks, and can choose the wrong order."], "caution": "The crystal's structure or ground state is in some doubt; see the notes after the results.", "values": {"surface_energy_J_per_m2": 0.91, "work_function_eV": 3.99, "tensile_surface_stress_averaged_over_directions_N_per_m": 0.6, "outer_atoms_move_out_from_slab_middle_A": {"In": -0.06}, "moment_within_spheres_of_topmost_atoms_μB": {"Co": 1.78}, "their_moment_within_spheres_in_the_crystal_μB": {"Co": 1.72}}, "structure": {"cell": {"a": 4.987, "b": 3.993, "c": 7.292}, "sites": [["Tb", "2e", 0.25, 0, 0.2904], ["Co", "2b", 0, 0.5, 0], ["Co", "2e", 0.25, 0, 0.918], ["In", "2f", 0.25, 0.5, 0.6493]], "relaxed_in": "r²SCAN", "starting_structure": "a calculated one from the Materials Project", "slab": {"atoms": 16, "thickness_A": 14.6, "surface_cell": {"a": 3.99, "b": 4.99, "gamma": 90.0}}}, "ground_state": {"method": "r²SCAN", "program": "our DFT code", "energy_above_hull_meV_per_atom": 16, "magnetic_order_without_4f_moments": "antiferromagnetic", "kind_of_order_is_decided_in_this_method": false}, "notes_on_the_results": {"notes": ["The remaining notes are on the crystal's structure and ground state.", "The magnetic order is undecided, since the lowest states are too close to rank with confidence."]}, "run_times": {"this_property": ["The learned potential PET-OMat, first guess at the structure, which DFT may not use (16 atoms): 13 s on 4 vCPUs (AMD EPYC).", "The learned potential PET-OMat, screening and relaxations of candidate slabs, 3 runs (at most 96 atoms): from 52 s (1 face) to 2.3 min (13 faces) on 16 vCPUs (Intel Xeon), summing to 4.4 min.", "Our DFT code, r²SCAN relaxation in a fixed cell, 4 runs (spin-polarised, cell with vacuum): from 1.8 min (16 atoms, 80 k-points, 5 steps) to 15 min (48 atoms, 30 k-points, 10 steps) on 16 vCPUs (Intel Xeon), summing to 32 min.", "Our DFT code, r²SCAN single point, 7 runs (spin-polarised): from 79 s (16 atoms, 728 k-points) to 16 min (48 atoms, 56 k-points, cell with vacuum) on 16 vCPUs (Intel Xeon), summing to 51 min.", "Together these used 23 vCPU-hours.", "These runs were for 4 cuts of its faces together."]}}